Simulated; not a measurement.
{"formula": "Tl2CaO4", "space_group": "Cmcm", "property": "band gap", "method": {"name": "HSE06, without phonons or spin–orbit coupling, but for the values that name the coupling", "program": "dft", "known_error": "In our tests on 150 semiconductors to which it gave 1 to 4 eV, HSE06 missed the measured gap by 0.3 eV on average, and was up to about 1 eV too narrow in ionic ones."}, "notes": ["The change that spin–orbit coupling makes to the gap is from HSE06 made self-consistent with it.", "Coordinates of k are in the reciprocal axes of the conventional cell."], "values": {"band_gap_eV": 1.03, "gap_type": "indirect", "valence_top_at": "zone-boundary point k = (0, 1, 0)", "conduction_bottom_at": "Γ", "least_direct_gap_eV": 1.32, "least_direct_gap_at": "Γ", "band_gap_with_spin_orbit_eV": 1.02, "least_direct_gap_with_spin_orbit_eV": 1.32}, "structure": {"cell": {"a": 3.335, "b": 11.074, "c": 10.51}, "sites": [["Tl", "8f", 0, 0.3655, 0.072], ["Ca", "4c", 0, 0.1089, 0.25], ["O", "4a", 0, 0, 0], ["O", "4c", 0, 0.4619, 0.25], ["O", "8f", 0, 0.2804, 0.617]], "relaxed_in": "r²SCAN", "starting_structure": "a measured one from the Crystallography Open Database"}, "ground_state": {"method": "r²SCAN", "program": "dft", "energy_above_hull_meV_per_atom": 0, "band_gap_eV": 0.37, "band_gap_with_spin_orbit_eV": 0.36, "magnetic_order": "none"}, "notes_on_the_results": {"notes": ["The coupling changes the ground state's gap, and its direct gaps on average, by so little that the bands are taken not to be inverted by it."]}, "run_times": {"this_property": ["HSE06 single point with band energies, 3 runs (14 atoms): from 21 s (40 k-points, bands at 3 k-points) to 29 s (96 k-points, bands at 1 k-point) on 16 vCPUs (AMD EPYC), summing to 71 s.", "HSE06+SOC single point (14 atoms, 48 k-points): 1.8 min on 16 vCPUs (AMD EPYC).", "Together these used 47 vCPU-minutes."]}}